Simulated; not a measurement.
{"formula": "CoSe2", "space_group": "Pnnm", "property": "surface energy and work function", "of": {"face": "(1 1 0)", "termination": "Se, with Se at 0.94 Å and 2 Co at 1.57 Å beneath it as cut"}, "method": {"name": "r²SCAN on a slab", "program": "dft", "known_error": "In our r²SCAN tests on four faces of Fe and Ni, work functions were 0.25 to 1.0 eV too low, and Fe's mean surface energy matched measurement; other magnets' are untested."}, "notes": ["Those differ slightly, which adds to the error of any difference between the runs, and can by itself fail a check.", "The slab was started in the crystal's magnetic order, and no other was tried at the face.", "The surface stress is rough: in our test on one face of a metal, it went from 0.8 to 1.9 N/m with the mesh and the thickness.", "The moments are sizes, for each element's outermost atoms, however deep those lie. Each is within a sphere whose radius is about 0.4 of its atom's shortest bond, so a change in that bond at the face changes the value by that alone.", "The cut breaks 7.2 Co–Se (2.42 Å) and 7.2 Se–Se (2.48 Å) bonds per nm², for the two new faces together.", "The slab is bare and stoichiometric. A learned potential (PET-OMat) chose its cut and starting positions, from which r²SCAN relaxed it. A reconstruction may have been missed, and no other thickness was tried.", "The remaining notes are on the crystal's structure and ground state.", "Without a U, r²SCAN can turn an insulating sulfide or selenide with moments into a metal, as r²SCAN did GaV₄S₈ in our tests, though most such metals had no gap in HSE06 either.", "r²SCAN can give a metal moments that are too large, or that the real one lacks, and can choose the wrong order."], "values": {"surface_energy_J_per_m2": 0.71, "work_function_eV": 5.7, "tensile_surface_stress_averaged_over_directions_N_per_m": 3.1, "outer_atoms_move_out_from_slab_middle_A": {"Se": -0.17}, "moment_within_spheres_of_topmost_atoms_μB": {"Co": {"least": 0.04, "greatest": 1.02}}, "their_moment_within_spheres_in_the_crystal_μB": {"Co": 1.12}}, "structure": {"cell": {"a": 4.859, "b": 5.875, "c": 3.659}, "sites": [["Co", "2a", 0, 0, 0], ["Se", "4g", 0.2055, 0.3749, 0]], "relaxed_in": "r²SCAN", "starting_structure": "a calculated one from the Materials Project", "slab": {"atoms": 18, "thickness_A": 11.2, "surface_cell": {"a": 3.66, "b": 7.62, "gamma": 90.0}}}, "ground_state": {"method": "r²SCAN", "program": "dft", "energy_above_hull_meV_per_atom": 0, "magnetic_order": "ferromagnetic"}, "notes_on_the_results": {"notes": ["Another cut of this face gives 0.61 J/m², as the mean of its two sides.", "Another cut of this face gives 0.64 J/m², as the mean of its two sides."]}, "run_times": {"this_property": ["The learned potential PET-OMat, first guess at the structure, which DFT may not use (6 atoms): 8 s on 4 vCPUs (AMD EPYC).", "The learned potential PET-OMat, screening and relaxations of candidate slabs, 3 runs (at most 96 atoms): from 18 s (1 face) to 2.9 min (13 faces) on 16 vCPUs, summing to 3.7 min.", "r²SCAN relaxation in a fixed cell, 6 runs (spin-polarised, cell with vacuum): from 39 s (18 atoms, 50 k-points, 5 steps) to 5.3 min (60 atoms, 20 k-points, 6 steps) on 16 vCPUs (AMD EPYC), summing to 12 min.", "r²SCAN single point, 8 runs (spin-polarised): from 21 s (6 atoms, 2,160 k-points) to 3.5 min (60 atoms, 40 k-points, cell with vacuum) on 16 vCPUs (AMD EPYC), summing to 10 min.", "r²SCAN single point (36 atoms, 64 k-points, spin-polarised, cell with vacuum): 22 min on 16 vCPUs (AMD EPYC).", "Together these used 13 vCPU-hours.", "These runs were for 5 cuts of its faces together."]}}